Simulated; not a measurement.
{"formula": "V2Ni4Pt3", "space_group": "C2/m", "property": "electric field gradients and quadrupole couplings", "method": {"name": "r²SCAN", "program": "our DFT code", "known_error": "These runs use's own PAW data, which differ from the ground state's."}, "notes": ["The gradients are for atoms at rest. Vzz is the tensor's principal value of largest size. A coupling is the size of eQVzz/h, for the isotope's tabulated quadrupole moment Q (Stone, IAEA, INDC(NDS)-0833, 2021). A site's number counts its element's sites in the structure's order.", "Spin–orbit coupling is left out, which can move the gradients at and beside Pt. In our tests it moved some heavy elements' by next to nothing, and Bi's in Bi₂Se₃ by over half."], "caution": "Some of these results are doubtful; see the notes after them.", "structure": {"cell": {"a": 8.274, "b": 3.656, "c": 7.919, "beta": 109.01}, "sites": [["V", "4i", 0.3305, 0, 0.7775], ["Ni", "4i", 0.0051, 0, 0.6821], ["Ni", "4i", 0.3318, 0, 0.1031], ["Pt", "2a", 0, 0, 0], ["Pt", "4i", 0.3311, 0, 0.4326]], "relaxed_in": "r²SCAN", "starting_structure": "a calculated one from the Alexandria database"}, "values": {"sites": {"V": {"Vzz_1e21_V_per_m2": 1.18, "asymmetry": 0.43, "isotope": "51V", "quadrupole_coupling_size_MHz": 1.48, "highest_NQR_line_MHz": 0.312}, "Ni1": {"Vzz_1e21_V_per_m2": 1.46, "asymmetry": 0.45, "isotope": "61Ni", "quadrupole_coupling_size_MHz": 5.71, "highest_NQR_line_MHz": 2.95}, "Ni2": {"Vzz_1e21_V_per_m2": 0.72, "asymmetry": 0.1, "isotope": "61Ni", "quadrupole_coupling_size_MHz": 2.84, "highest_NQR_line_MHz": 1.42}, "Pt1": {"Vzz_1e21_V_per_m2": -18.2, "asymmetry": 0.14, "Vzz_axis": "at 44° to its shortest bond (to Ni)"}, "Pt2": {"Vzz_1e21_V_per_m2": -11.2, "asymmetry": 0.16, "Vzz_axis": "at 90° to its shortest bond (to V)"}}}, "ground_state": {"method": "r²SCAN", "program": "our DFT code", "energy_above_hull_meV_per_atom": 47, "magnetic_order": "none"}, "notes_on_the_results": {"notes": ["By Löwdin's projections in our DFT code, Pt1's d orbitals hold 8.97 electrons, and dxy + dx²−y² − (dxz + dyz)/2 − dz² is −0.06, with z along the axis of Vzz; Pt2's d orbitals hold 8.93 electrons, and dxy + dx²−y² − (dxz + dyz)/2 − dz² is −0.05, with z along the axis of Vzz. These counts move charge from anions to cations, so they compare only between sites with like neighbours, and to about 0.03 electron. A positive imbalance makes Vzz more positive, but uneven p orbitals, which aren't counted, often outweigh it.", "The gradient at Pt1 and Pt2 is what is left of large parts that cancel.", "The gradient at Ni1 and Ni2 is less sure than the known error says. In our repeats of gradients over 0.3 × 10²¹ V/m² that passed our other checks, our DFT code's and VASP's sizes differed by over a quarter at 17 of 48 sites of Ni, against 4% of the sites of most other elements.", "At V, Ni1 and Ni2, a coarser mesh of k-points may change the gradient by up to a quarter, or by 0.04 × 10²¹ V/m² where it is small.", "We haven't compared a gradient at Pt1 and Pt2 with measurement, so the known error doesn't cover it."]}, "run_times": {"this_property": ["Our DFT code, r²SCAN single point with electric field gradients (9 atoms, 3,888 k-points): 66 s on 16 vCPUs (Intel Xeon).", "Our DFT code, r²SCAN single point with electric field gradients on a coarser k-mesh as a check (9 atoms, 1,728 k-points): 1.9 min on 4 vCPUs (Intel Xeon).", "Our DFT code, r²SCAN single point (9 atoms, 800 k-points): 23 s on 16 vCPUs (AMD EPYC).", "Together these used 31 vCPU-minutes."]}}